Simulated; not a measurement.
{"formula": "Hf2AsP", "space_group": "P6_3/mmc", "property": "phonon-limited electrical resistivity", "method": {"name": "An attempt at harmonic phonons and their coupling to the electrons by linear response in PBEsol, with spin–orbit coupling, and then at the Boltzmann equation, whose result our own script scales to the converged plasma energy", "program": "dft"}, "notes": ["As and P are ordered here on sites with like surroundings, over which a real sample may mix them at random. The resistivity is the ordered model's. Scattering by disorder is left out, and can far outweigh the phonons', so the disordered alloy's may be many times higher.", "The second relaxation has no spin–orbit coupling.", "It's in PBEsol since we don't run r²SCAN's linear response with spin–orbit coupling."], "caution": "Some of these results are doubtful; see the notes after them.", "values": {"resistivity_300K_microohm_cm": null}, "structure": {"cell": {"a": 3.716, "c": 12.517}, "sites": [["Hf", "4f", "1/3", "2/3", 0.6118], ["As", "2c", "1/3", "2/3", 0.25], ["P", "2a", 0, 0, 0]], "relaxed_in": "r²SCAN", "starting_structure": "a calculated one from the Alexandria database"}, "ground_state": {"method": "r²SCAN", "program": "dft", "energy_above_hull_meV_per_atom": 0, "magnetic_order": "none"}, "notes_on_the_results": {"notes": ["No value is given. Its Fermi surface has features that are too fine for the mesh. There were 2 runs, in which the phonons' mesh, the k-points and the Fermi surface's mesh stood for supercells of the following widths. At 11, 33 and 88 Å, the Fermi surface wasn't well resolved, and λ was 0.21. At 11, 33 and 132 Å, the same happened. No larger mesh was tried, by our limits on a calculation's memory and time.", "The run's numbers follow all the same. They may be far off.", "The DFT code relaxed the crystal again in PBEsol, where its volume is 2.4% smaller. Linear response gave its harmonic phonons and their coupling to the electrons, with spin–orbit coupling, on a mesh that stands for a supercell 11 Å wide. The electrons' smearing of 0.4 eV, with which the phonons were calculated, can hide a weak charge-density wave. For the sums over the Fermi surface, the phonons and their coupling were interpolated onto a much denser mesh.", "By the Boltzmann equation, phonons give a perfect crystal 29.8 μΩ cm at 300 K, as the inverse of its mean conductivity. It is 25.9 in the plane of a and b, and 43.0 along c.", "Carriers, in PBEsol: a plasma energy of 2.66 eV, 0.25 states per eV per atom at the Fermi level, and a root mean square speed of 0.45 × 10⁶ m/s. The plasma energy is a root mean square over directions. It is 2.90 in the plane of a and b, and 2.07 along c. The density of states is averaged over much less than 0.1 eV, and a mean over that range differs from it.", "Scattering: λ = 0.21, and λ_tr = 0.26 with each collision counted by how much it turns the current. Half of λ_tr comes from phonons under 14.5 meV. The lifetime, by Drude's formula, is 23.2 fs.", "In μΩ cm, the resistivity is 1207 λ_tr over the square of the plasma energy in eV, times 0.94 for how fully 300 K excites the phonons, and times 0.72 for the rest: the current favours the states that scatter least, and the bands change within kT of the Fermi level. With only the temperature and the phonons' excitation changed, as in Ziman's formula, it rises by 0.369% per K at 300 K, and falls to 4.78 μΩ cm at 77 K, where that formula errs high. Half of the resistivity at 77 K comes from phonons under 14.0 meV.", "The mean free path, weighted by the current, is 13.4 nm. A square wire 8 nm wide along a, the best of three directions at right angles, would have 56.6 μΩ cm, if its walls scatter every electron diffusely. Wires in other directions may differ: in our two tests on cubic metals, they gave up to 7% more in NiAl, and about twice as much in ReO₃.", "By Drude's formula, the resistivity is scaled from the plasma energy on the Fermi surface's mesh to the converged one. The mean free path isn't scaled, and its change with the mesh isn't given. With an eighth of the points on the mesh for the Fermi surface, the resistivity comes out within 1%, and the wire's differs by 1%. The density of states on the mesh for the Fermi surface is 34% above the converged one, so λ is probably about as much too high. The figure that is given for the states at the Fermi level is the converged one, and not the mesh's. These numbers are from the run at 11, 33 and 132 Å. The phonons were calculated directly at none of the wavevectors that would double the primitive cell, so an instability there could be missed."], "on_the_method": {"known_error": "In our tests on 16 heavy metals it gave 0.6 to 1.3 times the measured resistivities, and typically 0.85 times. Those runs had passed the checks that this one failed."}}, "run_times": {"this_property": ["PBEsol single point, 2 runs (8 atoms): 5 s (72 k-points) and 19 s (784 k-points) on 4 vCPUs (Intel Xeon).", "PBEsol relaxation (8 atoms, 300 k-points, 5 steps): 17 s on 4 vCPUs (Intel Xeon).", "PBEsol+SOC DFPT electron–phonon coupling with its ground state, Boltzmann resistivity and Eliashberg equations, 2 runs (8 atoms, 243 k-points, 9-point q-mesh): 90 min (15,552-point fine k- and q-mesh) and 90 min (4,608-point fine k- and q-mesh) on 60 vCPUs (Intel Xeon).", "Together these used 180 vCPU-hours."]}}